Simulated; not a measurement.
{"series": "added HF, on a rearranged form of bare monoclinic ZrO₂(001)", "what_changes": "the coverage", "about": "These values are gathered from the members' own records, and the series may have further members that aren't given here. A pair of members is compared in the methods that have both. The methods disagree on it if two put it in opposite orders, each by more than any stated margin, and it's otherwise too close to tell if one is within that margin. Signs are counted likewise. A percentage is null where the mean size is within the margin. Agreement between methods doesn't show that they're right.", "quantities": [{"quantity": "the mean energy of HF(g) → HF(surface, split or whole), in eV", "methods_and_checks": ["r²SCAN+rVV10, on the lowest structures that a search on learned potentials and DFT's relaxations found. A mean or a change counts from the starting surface. RPBE, rev-vdW-DF2 and HSE06 are single points on the r²SCAN+rVV10 structures and lattice, and of those only rev-vdW-DF2 has dispersion. The cell keeps the untreated lattice, so a modified layer can be strained. Energies have no zero-point, thermal or spin–orbit terms, and none is a barrier. These values haven't been checked against measurements. The starting surface is a rearranged form, which a search with nothing added found below the surface as it was first made."], "members": [{"member": "0.9 per nm², or 1/4 for each (1×1) cell of the unreconstructed face", "note": "The added atoms lie on the surface, and break none of its back bonds. Still whole: 0 of the 1 HF.", "r²SCAN+rVV10": -2.75, "RPBE": -2.01, "rev-vdW-DF2": -2.49, "HSE06": -2.37}, {"member": "2.8 per nm², or 3/4 for each (1×1) cell of the unreconstructed face", "note": "Back bonds broken in the cell: 1. Added atoms that lie beneath a neighbour, other than H on N, O or a halogen: 0. Still whole: 0 of the 3 HF. New bonds among the surface's own atoms: 1 Zr–O. A structure with no broken back bond, and no added atom beneath a neighbour, is within 0.01 eV for each added atom, which is too near to rank.", "r²SCAN+rVV10": -2.47, "RPBE": -1.61, "rev-vdW-DF2": -2.18, "HSE06": -2.09}, {"member": "5.6 per nm², or 3/2 for each (1×1) cell of the unreconstructed face", "note": "Back bonds broken in the cell: 2. Added atoms that lie beneath a neighbour, other than H on N, O or a halogen: 0. Still whole: 0 of the 6 HF. Formed, and still on the surface: 2 H₂O (2 bonded to an atom of the surface).", "r²SCAN+rVV10": -2.16, "RPBE": -1.37, "rev-vdW-DF2": -1.9, "HSE06": -1.82}, {"member": "8.4 per nm², or 9/4 for each (1×1) cell of the unreconstructed face", "note": "Back bonds broken in the cell: 2. Added atoms that lie beneath a neighbour, other than H on N, O or a halogen: 0. Still whole: 0 of the 9 HF. New bonds among the surface's own atoms: 1 Zr–O. These changes count from the rearranged start. Of the back bonds of the surface as it was first made it breaks fewer (1), so some may only undo that rearrangement. Formed, and still on the surface: 1 H₂O (1 bonded to an atom of the surface).", "r²SCAN+rVV10": -1.92, "RPBE": -1.11, "rev-vdW-DF2": -1.67, "HSE06": -1.59}, {"member": "11.2 per nm², or 3 for each (1×1) cell of the unreconstructed face", "note": "Back bonds broken in the cell: 4. Added atoms that lie beneath a neighbour, other than H on N, O or a halogen: 0. Still whole: 0 of the 12 HF. Formed, and still on the surface: 4 H₂O (4 bonded to an atom of the surface).", "r²SCAN+rVV10": -1.79, "RPBE": -0.98, "rev-vdW-DF2": -1.54, "HSE06": -1.44}, {"member": "16.8 per nm², or 9/2 for each (1×1) cell of the unreconstructed face", "note": "Back bonds broken in the cell: 14. Added atoms that lie beneath a neighbour, other than H on N, O or a halogen: 8. Atoms other than H, N, O, S and halogens that lie over 1.2 Å from the starting places that they best match: 2 Zr (up to 3.3 Å; 2 lifted by over 1.5 Å, and at most 2.5). Still whole: 0 of the 18 HF. Formed, and still on the surface: 6 H₂O (4 bonded to an atom of the surface).", "r²SCAN+rVV10": -1.54, "RPBE": -0.95, "rev-vdW-DF2": -1.34, "HSE06": -1.27}], "agreement": {"margin": 0.03, "all methods": {"on_each_member's_sign": {"agree": 6, "disagree": 0}, "on_each_pair's_order": {"agree": 14, "disagree": 0, "too_close_to_tell": 1}}, "RPBE against r²SCAN+rVV10": {"on_each_member's_sign": {"agree": 6, "disagree": 0}, "on_each_pair's_order": {"agree": 14, "disagree": 0, "too_close_to_tell": 1}, "mean_difference": 0.767, "mean_absolute_difference_as_percent_of_the_mean_size": 36.4, "mean_absolute_difference_in_changes_between_members_as_percent_of_their_mean_size": 19.0}, "rev-vdW-DF2 against r²SCAN+rVV10": {"on_each_member's_sign": {"agree": 6, "disagree": 0}, "on_each_pair's_order": {"agree": 15, "disagree": 0}, "mean_difference": 0.252, "mean_absolute_difference_as_percent_of_the_mean_size": 12.0, "mean_absolute_difference_in_changes_between_members_as_percent_of_their_mean_size": 5.9}, "HSE06 against r²SCAN+rVV10": {"on_each_member's_sign": {"agree": 6, "disagree": 0}, "on_each_pair's_order": {"agree": 15, "disagree": 0}, "mean_difference": 0.342, "mean_absolute_difference_as_percent_of_the_mean_size": 16.2, "mean_absolute_difference_in_changes_between_members_as_percent_of_their_mean_size": 8.5}}}, {"quantity": "the rise of the vacuum level over the slab's inside, in eV", "methods_and_checks": [{"for": ["0.9 per nm², or 1/4 for each (1×1) cell of the unreconstructed face"], "about": "r²SCAN+rVV10, on the lowest structures that a search on learned potentials and DFT's relaxations found. A mean or a change counts from the starting surface. RPBE, rev-vdW-DF2 and HSE06 are single points on the r²SCAN+rVV10 structures and lattice, and of those only rev-vdW-DF2 has dispersion. The cell keeps the untreated lattice, so a modified layer can be strained. Energies have no zero-point, thermal or spin–orbit terms, and none is a barrier. These values haven't been checked against measurements. The starting surface is a rearranged form, which a search with nothing added found below the surface as it was first made."}, {"for": ["2.8 per nm², or 3/4 for each (1×1) cell of the unreconstructed face", "5.6 per nm², or 3/2 for each (1×1) cell of the unreconstructed face", "8.4 per nm², or 9/4 for each (1×1) cell of the unreconstructed face", "11.2 per nm², or 3 for each (1×1) cell of the unreconstructed face", "16.8 per nm², or 9/2 for each (1×1) cell of the unreconstructed face"], "about": "r²SCAN+rVV10, on the lowest structures that a search on learned potentials and DFT's relaxations found. A mean or a change counts from the starting surface. RPBE, rev-vdW-DF2 and HSE06 are single points on the r²SCAN+rVV10 structures and lattice, and of those only rev-vdW-DF2 has dispersion. The cell keeps the untreated lattice, so a modified layer can be strained. Energies have no zero-point, thermal or spin–orbit terms, and none is a barrier. These values haven't been checked against measurements. The starting surface is a rearranged form, which a search with nothing added found below the surface as it was first made. A rebuilt layer's shift of levels depends on the structure that its search ended in, which all the methods share. In 76 such layers a second search moved it by a mean 22% (0.24 eV) in r²SCAN+rVV10, and by up to 2 eV, with a change of sign. It moved 78 plain overlayers' shifts by a mean 4%, and seven of those by 0.05 to 0.5 eV."}], "members": [{"member": "0.9 per nm², or 1/4 for each (1×1) cell of the unreconstructed face", "r²SCAN+rVV10": -0.4, "RPBE": -0.38, "rev-vdW-DF2": -0.39, "HSE06": -0.41}, {"member": "2.8 per nm², or 3/4 for each (1×1) cell of the unreconstructed face", "r²SCAN+rVV10": -0.37, "RPBE": -0.34, "rev-vdW-DF2": -0.36, "HSE06": -0.39}, {"member": "5.6 per nm², or 3/2 for each (1×1) cell of the unreconstructed face", "r²SCAN+rVV10": -0.65, "RPBE": -0.61, "rev-vdW-DF2": -0.64, "HSE06": -0.66}, {"member": "8.4 per nm², or 9/4 for each (1×1) cell of the unreconstructed face", "r²SCAN+rVV10": -0.31, "RPBE": -0.26, "rev-vdW-DF2": -0.33, "HSE06": -0.28}, {"member": "11.2 per nm², or 3 for each (1×1) cell of the unreconstructed face", "r²SCAN+rVV10": -0.85, "RPBE": -0.77, "rev-vdW-DF2": -0.85, "HSE06": -0.85}, {"member": "16.8 per nm², or 9/2 for each (1×1) cell of the unreconstructed face", "r²SCAN+rVV10": -0.13, "RPBE": -0.1, "rev-vdW-DF2": -0.17, "HSE06": -0.07}], "agreement": {"margin": 0.03, "all methods": {"on_each_member's_sign": {"agree": 6, "disagree": 0}, "on_each_pair's_order": {"agree": 13, "disagree": 0, "too_close_to_tell": 2}}, "RPBE against r²SCAN+rVV10": {"on_each_member's_sign": {"agree": 6, "disagree": 0}, "on_each_pair's_order": {"agree": 14, "disagree": 0, "too_close_to_tell": 1}, "mean_difference": 0.0417, "mean_absolute_difference_as_percent_of_the_mean_size": 9.2, "mean_absolute_difference_in_changes_between_members_as_percent_of_their_mean_size": 8.0}, "rev-vdW-DF2 against r²SCAN+rVV10": {"on_each_member's_sign": {"agree": 6, "disagree": 0}, "on_each_pair's_order": {"agree": 13, "disagree": 0, "too_close_to_tell": 2}, "mean_difference": -0.005, "mean_absolute_difference_as_percent_of_the_mean_size": 3.3, "mean_absolute_difference_in_changes_between_members_as_percent_of_their_mean_size": 7.5}, "HSE06 against r²SCAN+rVV10": {"on_each_member's_sign": {"agree": 6, "disagree": 0}, "on_each_pair's_order": {"agree": 14, "disagree": 0, "too_close_to_tell": 1}, "mean_difference": 0.00833, "mean_absolute_difference_as_percent_of_the_mean_size": 4.8, "mean_absolute_difference_in_changes_between_members_as_percent_of_their_mean_size": 11.4}}}, {"quantity": "the mean energy of HF(g) → HF(surface, split or whole), with the RPA, in eV", "methods_and_checks": ["r²SCAN+rVV10, as for the other mean energy. The RPA is exact exchange and the random-phase approximation's correlation on PBEsol's orbitals, in the DFT code, as single points without spin on the r²SCAN+rVV10 structures, and rSE adds renormalised single excitations. The slabs have one shifted k-point, or 2×2 where that needed a large correction, and 10 Å or more of vacuum, and the response a cutoff of 200 eV, with the DFT code's own corrections for the mesh and that cutoff. A 2×2 mesh moved three such energies by at most 2%, and six with large corrections by 1 to 22% (about 0.02 eV at most). 400 eV moved three on Si(100) by about 1%. These values haven't been checked against measurements."], "members": [{"member": "0.9 per nm², or 1/4 for each (1×1) cell of the unreconstructed face", "note": "rSE may overbind on a metal with an empty d shell: against 13 measured adsorptions on TiO₂ it did so by a mean 29% (0.23 eV), where the plain RPA erred by 8%.", "r²SCAN+rVV10": -2.75, "RPA": -2.45, "RPA+rSE": -2.69}, {"member": "2.8 per nm², or 3/4 for each (1×1) cell of the unreconstructed face", "note": "rSE may overbind on a metal with an empty d shell: against 13 measured adsorptions on TiO₂ it did so by a mean 29% (0.23 eV), where the plain RPA erred by 8%.", "r²SCAN+rVV10": -2.47, "RPA": -2.19, "RPA+rSE": -2.45}, {"member": "5.6 per nm², or 3/2 for each (1×1) cell of the unreconstructed face", "note": "rSE may overbind on a metal with an empty d shell: against 13 measured adsorptions on TiO₂ it did so by a mean 29% (0.23 eV), where the plain RPA erred by 8%.", "r²SCAN+rVV10": -2.16, "RPA": -1.92, "RPA+rSE": -2.16}, {"member": "8.4 per nm², or 9/4 for each (1×1) cell of the unreconstructed face", "note": "rSE may overbind on a metal with an empty d shell: against 13 measured adsorptions on TiO₂ it did so by a mean 29% (0.23 eV), where the plain RPA erred by 8%.", "r²SCAN+rVV10": -1.92, "RPA": -1.68, "RPA+rSE": -1.92}, {"member": "11.2 per nm², or 3 for each (1×1) cell of the unreconstructed face", "note": "rSE may overbind on a metal with an empty d shell: against 13 measured adsorptions on TiO₂ it did so by a mean 29% (0.23 eV), where the plain RPA erred by 8%.", "r²SCAN+rVV10": -1.79, "RPA": -1.54, "RPA+rSE": -1.78}, {"member": "16.8 per nm², or 9/2 for each (1×1) cell of the unreconstructed face", "note": "rSE may overbind on a metal with an empty d shell: against 13 measured adsorptions on TiO₂ it did so by a mean 29% (0.23 eV), where the plain RPA erred by 8%.", "r²SCAN+rVV10": -1.54, "RPA": -1.29, "RPA+rSE": -1.51}], "agreement": {"margin": 0.03, "all methods": {"on_each_member's_sign": {"agree": 6, "disagree": 0}, "on_each_pair's_order": {"agree": 15, "disagree": 0}}, "RPA against r²SCAN+rVV10": {"on_each_member's_sign": {"agree": 6, "disagree": 0}, "on_each_pair's_order": {"agree": 15, "disagree": 0}, "mean_difference": 0.26, "mean_absolute_difference_as_percent_of_the_mean_size": 12.4, "mean_absolute_difference_in_changes_between_members_as_percent_of_their_mean_size": 5.0}, "RPA+rSE against r²SCAN+rVV10": {"on_each_member's_sign": {"agree": 6, "disagree": 0}, "on_each_pair's_order": {"agree": 15, "disagree": 0}, "mean_difference": 0.02, "mean_absolute_difference_as_percent_of_the_mean_size": 1.0, "mean_absolute_difference_in_changes_between_members_as_percent_of_their_mean_size": 4.8}}}, {"quantity": "the energy to take off H₂O(g), in eV", "methods_and_checks": ["r²SCAN+rVV10. Each value is one local removal from the lowest structure that a search found, with ligands from within 5 Å. What stays behind was only relaxed, so a value is an upper bound, and can jump by several eV between members with the atom that was within reach and how well its hole heals. All the methods share those structures, so their agreement doesn't make such a jump a trend in etching. None has been checked against a measurement. RPBE, rev-vdW-DF2 and HSE06 are single points on the r²SCAN+rVV10 structures and lattice, and of those only rev-vdW-DF2 has dispersion. The cell keeps the untreated lattice, so a modified layer can be strained. Energies have no zero-point, thermal or spin–orbit terms, and none is a barrier."], "members": [{"member": "2.8 per nm², or 3/4 for each (1×1) cell of the unreconstructed face", "note": "Bonds cut: 2 Zr–O and 2 O–H. It had none of its 2 ligands, and took 2 from other atoms.", "r²SCAN+rVV10": 2.1, "RPBE": 1.13, "rev-vdW-DF2": 1.82, "HSE06": 1.75}, {"member": "5.6 per nm², or 3/2 for each (1×1) cell of the unreconstructed face", "note": "Bonds cut: 1 Zr–O. It had 2 of its 2 ligands already.", "r²SCAN+rVV10": 1.3, "RPBE": 0.59, "rev-vdW-DF2": 1.15, "HSE06": 0.97}, {"member": "8.4 per nm², or 9/4 for each (1×1) cell of the unreconstructed face", "note": "Bonds cut: 1 Zr–O. It had 2 of its 2 ligands already.", "r²SCAN+rVV10": 1.02, "RPBE": -0.06, "rev-vdW-DF2": 0.81, "HSE06": 0.56}, {"member": "11.2 per nm², or 3 for each (1×1) cell of the unreconstructed face", "note": "Bonds cut: 1 Zr–O. It had 2 of its 2 ligands already.", "r²SCAN+rVV10": 1.03, "RPBE": 0.17, "rev-vdW-DF2": 0.84, "HSE06": 0.59}, {"member": "16.8 per nm², or 9/2 for each (1×1) cell of the unreconstructed face", "note": "Bonds cut: none. It had 2 of its 2 ligands already.", "r²SCAN+rVV10": 1.1, "RPBE": 0.58, "rev-vdW-DF2": 1.03, "HSE06": 0.87}], "agreement": {"margin": 0.03, "all methods": {"on_each_member's_sign": {"agree": 4, "disagree": 1}, "on_each_pair's_order": {"agree": 8, "disagree": 0, "too_close_to_tell": 2}}, "RPBE against r²SCAN+rVV10": {"on_each_member's_sign": {"agree": 4, "disagree": 1}, "on_each_pair's_order": {"agree": 8, "disagree": 0, "too_close_to_tell": 2}, "mean_difference": -0.828, "mean_absolute_difference_as_percent_of_the_mean_size": 63.2, "mean_absolute_difference_in_changes_between_members_as_percent_of_their_mean_size": 56.8}, "rev-vdW-DF2 against r²SCAN+rVV10": {"on_each_member's_sign": {"agree": 5, "disagree": 0}, "on_each_pair's_order": {"agree": 9, "disagree": 0, "too_close_to_tell": 1}, "mean_difference": -0.18, "mean_absolute_difference_as_percent_of_the_mean_size": 13.7, "mean_absolute_difference_in_changes_between_members_as_percent_of_their_mean_size": 19.8}, "HSE06 against r²SCAN+rVV10": {"on_each_member's_sign": {"agree": 5, "disagree": 0}, "on_each_pair's_order": {"agree": 9, "disagree": 0, "too_close_to_tell": 1}, "mean_difference": -0.362, "mean_absolute_difference_as_percent_of_the_mean_size": 27.6, "mean_absolute_difference_in_changes_between_members_as_percent_of_their_mean_size": 23.5}}}, {"quantity": "the energy to take off ZrF₄(g), in eV", "methods_and_checks": ["r²SCAN+rVV10. Each value is one local removal from the lowest structure that a search found, with ligands from within 5 Å. What stays behind was only relaxed, so a value is an upper bound, and can jump by several eV between members with the atom that was within reach and how well its hole heals. All the methods share those structures, so their agreement doesn't make such a jump a trend in etching. None has been checked against a measurement. RPBE, rev-vdW-DF2 and HSE06 are single points on the r²SCAN+rVV10 structures and lattice, and of those only rev-vdW-DF2 has dispersion. The cell keeps the untreated lattice, so a modified layer can be strained. Energies have no zero-point, thermal or spin–orbit terms, and none is a barrier."], "members": [{"member": "5.6 per nm², or 3/2 for each (1×1) cell of the unreconstructed face", "note": "Bonds cut: 5 Zr–O and 6 Zr–F. It had 2 of its 4 ligands, and took 2 from other atoms.", "r²SCAN+rVV10": 5.07, "RPBE": 2.31, "rev-vdW-DF2": 4.24, "HSE06": 3.85}, {"member": "8.4 per nm², or 9/4 for each (1×1) cell of the unreconstructed face", "note": "Bonds cut: 4 Zr–O and 3 Zr–F. It had 3 of its 4 ligands, and took 1 from other atoms.", "r²SCAN+rVV10": 4.5, "RPBE": 0.94, "rev-vdW-DF2": 3.49, "HSE06": 3.01}, {"member": "11.2 per nm², or 3 for each (1×1) cell of the unreconstructed face", "note": "Bonds cut: 6 Zr–O and 6 Zr–F. It had 2 of its 4 ligands, and took 2 from other atoms.", "r²SCAN+rVV10": 5.43, "RPBE": 1.63, "rev-vdW-DF2": 4.36, "HSE06": 3.95}, {"member": "16.8 per nm², or 9/2 for each (1×1) cell of the unreconstructed face", "note": "Bonds cut: 2 Zr–O and 4 Zr–F. It had 4 of its 4 ligands already.", "r²SCAN+rVV10": 3.25, "RPBE": 0.87, "rev-vdW-DF2": 2.55, "HSE06": 2.13}], "agreement": {"margin": 0.03, "all methods": {"on_each_member's_sign": {"agree": 4, "disagree": 0}, "on_each_pair's_order": {"agree": 5, "disagree": 1}}, "RPBE against r²SCAN+rVV10": {"on_each_member's_sign": {"agree": 4, "disagree": 0}, "on_each_pair's_order": {"agree": 5, "disagree": 1}, "mean_difference": -3.12, "mean_absolute_difference_as_percent_of_the_mean_size": 68.5, "mean_absolute_difference_in_changes_between_members_as_percent_of_their_mean_size": 71.2}, "rev-vdW-DF2 against r²SCAN+rVV10": {"on_each_member's_sign": {"agree": 4, "disagree": 0}, "on_each_pair's_order": {"agree": 6, "disagree": 0}, "mean_difference": -0.902, "mean_absolute_difference_as_percent_of_the_mean_size": 19.8, "mean_absolute_difference_in_changes_between_members_as_percent_of_their_mean_size": 18.1}, "HSE06 against r²SCAN+rVV10": {"on_each_member's_sign": {"agree": 4, "disagree": 0}, "on_each_pair's_order": {"agree": 6, "disagree": 0}, "mean_difference": -1.33, "mean_absolute_difference_as_percent_of_the_mean_size": 29.1, "mean_absolute_difference_in_changes_between_members_as_percent_of_their_mean_size": 19.3}}}]}